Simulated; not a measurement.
{"formula": "CsRbNaI3", "space_group": "P2_1/m", "property": "relaxed structure and formation energy", "method": {"name": "r²SCAN+rVV10", "program": "our DFT code"}, "notes": ["The values with spin–orbit coupling rest on a further run, with no atom moved. All the others leave it out. In our tests on six compounds, our DFT code and VASP differed by 0.01 eV per atom on average in the coupling's effect on the formation energy.", "The hull is built from a list of measured and predicted phases of these elements, in the same method. Most of those were relaxed by a learned potential and then loosely by DFT, which in a few left the potential's cell as it was.", "A label such as I1 counts that element's sites, in the structure's order.", "The formation energy is relative to bcc Cs, bcc Rb, bcc Na and solid I₂.", "Our list of phases has no other structure of this formula, so none was compared.", "The gap of a halide in r²SCAN+rVV10 is typically 25 to 35% too narrow, by our tests.", "With spin–orbit coupling a gap in r²SCAN+rVV10 is usually too narrow, so it needn't be nearer the real one than the gap without."], "caution": "Some of these results are doubtful; see the notes after them.", "structure": {"cell": {"a": 8.835, "b": 5.04, "c": 12.704, "beta": 102.27}, "sites": [["Cs", "2e", 0.3444, 0.25, 0.3223], ["Rb", "2e", 0.7603, 0.25, 0.0554], ["Na", "2e", 0.1251, 0.25, 0.6408], ["I", "2e", -0.0463, 0.25, 0.8299], ["I", "2e", 0.4422, 0.25, 0.8202], ["I", "2e", 0.782, 0.25, 0.4753]], "relaxed_in": "r²SCAN+rVV10", "before_relaxation": {"source": "a calculated one from the Alexandria database", "space_group": "P2_1/m", "cell": {"a": 10.925, "b": 5.298, "c": 11.762, "beta": 100.29}, "sites": [["Cs", "2e", 0.1798, 0.25, 0.1998], ["Rb", "2e", 0.6553, 0.25, 0.1534], ["Na", "2e", 0.0963, 0.25, 0.5985], ["I", "2e", 0.0998, 0.25, 0.8553], ["I", "2e", 0.574, 0.25, 0.8365], ["I", "2e", 0.8134, 0.25, 0.4934]]}}, "values": {"formation_energy_eV_per_atom": -1.628, "energy_above_hull_meV_per_atom": 33, "cohesive_energy_eV_per_atom": 2.81, "band_gap_eV": 4.01, "gap_is_direct": true, "least_direct_gap_eV": 4.01, "density_g_per_cm3": 3.74, "volume_Å3_per_atom": 46.06, "magnetic_order": "none", "formation_energy_with_spin_orbit_eV_per_atom": -1.614, "band_gap_with_spin_orbit_eV": 3.8, "least_direct_gap_with_spin_orbit_eV": 3.8, "dimensions_of_bonding": 3, "is_polar": false, "nearest_neighbours_Å": {"Na–I": 3.1, "Rb–I": 3.63, "Cs–I": 3.83}, "neighbours": {"Cs": "7 I at 3.83 to 3.94 Å", "Rb": "6 I (1 at 3.63, 3 at 3.64 and 2 at 3.65 Å) [RbI₆ trigonal prism]", "Na": "5 I at 3.10 to 3.30 Å [NaI₅ trigonal bipyramid]", "I1": "1 Na at 3.10 Å, 3 Rb (1 at 3.63 and 2 at 3.65 Å) and 2 Cs at 3.85 Å", "I2": "1 Na at 3.21 Å, 3 Rb at 3.64 Å and 2 Cs at 3.83 Å", "I3": "3 Na (2 at 3.12 and 1 at 3.30 Å) and 3 Cs (2 at 3.93 and 1 at 3.94 Å)"}, "lowest_mixture_of_other_formulas": [{"formula": "CsI", "space_group": "Pm-3m", "share_of_atoms": 0.333, "formation_energy_eV_per_atom": -1.802, "structure_is_from": "the Materials Project"}, {"formula": "NaI", "space_group": "Fm-3m", "share_of_atoms": 0.333, "formation_energy_eV_per_atom": -1.472, "structure_is_from": "the Materials Project"}, {"formula": "RbI", "space_group": "Fm-3m", "share_of_atoms": 0.333, "formation_energy_eV_per_atom": -1.71, "structure_is_from": "the Materials Project"}], "energy_above_that_mixture_meV_per_atom": 33}, "notes_on_the_results": {"notes": ["DFT reaches this structure both by itself and after a learned potential has taken the relaxation's first steps. No distortion of lower symmetry was looked for, except any that an order of spins or orbitals brings, so the crystal may be unstable against one.", "The crystal's relaxation moved far from the starting structure.", "Through its 5 I, Na shares edges with 2 Na, and corners with 2 Na (Na–I–Na 108°). That count leaves out Cs and Rb.", "No moments survive from a start with parallel spins.", "The band gap is direct, at Γ."], "on_the_method": {"known_error": "On compounds with a large volume per atom in our tests, it missed measured formation enthalpies by 0.06 eV per atom and volumes by 1.7% on average. Its competing phases and elements may have used any of our builds. Put on one zero, their energies agreed within 0.13 meV per atom in nine of ten, but about one magnetic run in fifty ended in another state."}}, "run_times": {"relaxation_and_ground_state": ["The learned potential PET-MAD, first guess at the structure, which DFT may not use (12 atoms): 13 s on 4 vCPUs (AMD EPYC).", "Our DFT code, r²SCAN+rVV10 single point, 3 runs (12 atoms): from 16 s (12 k-points) to 35 s (16 k-points, spin-polarised) on 4 vCPUs (Intel Xeon), summing to 84 s.", "Our DFT code, r²SCAN+rVV10 relaxation, 5 runs (12 atoms): from 7 s (12 k-points, 2 steps) to 31 s (16 k-points, 13 steps) on 16 vCPUs, summing to 82 s.", "Our DFT code, r²SCAN+rVV10 single point with band energies (12 atoms, 18 k-points, bands at 55 k-points): 13 s on 16 vCPUs (Intel Xeon).", "Our DFT code, r²SCAN+rVV10 single point with band energies (12 atoms, 18 k-points, bands at 11 k-points): 33 s on 4 vCPUs (Intel Xeon).", "Our DFT code, r²SCAN+rVV10+SOC single point with band energies, 2 runs (12 atoms, 12 k-points): 11 s (bands at 12 k-points) and 28 s (with a search for the band edges over many further k-points) on 16 vCPUs.", "Together these used 44 vCPU-minutes."]}}